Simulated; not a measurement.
{"formula": "TiMnFeGa", "space_group": "F-43m", "property": "magnetic moments under pressure", "method": {"name": "r²SCAN, from cells of slightly less and more volume with the shape and atoms relaxed, at 0 K", "program": "dft", "known_error": "In our tests of r²SCAN on three strongly magnetic metals, the net moment's fall with pressure was within 12% of the measured one in two of them, but three times too small in YFe₂, and in 29 crystals whose d ln m/d ln V was 1 or more, another meta-GGA found no magnetic order in half, and typically differed by a factor of two in the rest."}, "notes": ["The remaining notes are on the crystal's structure and ground state.", "r²SCAN puts the magnetic metals Cr, Fe and Co too low in energy beside many of their compounds, so one that has been made can seem unstable, most of all where that element is among its competing phases.", "r²SCAN can give a metal moments that are too large, or that the real one lacks, and can choose the wrong order."], "structure": {"cell": {"a": 6.027}, "sites": [["Ti", "4a", 0, 0, 0], ["Mn", "4c", 0.25, 0.25, 0.25], ["Fe", "4d", 0.75, 0.75, 0.75], ["Ga", "4b", 0.5, 0.5, 0.5]], "relaxed_in": "r²SCAN", "starting_structure": "a calculated one from the Open Quantum Materials Database"}, "values": {"log_moment_slope_with_log_volume": 1.21, "hydrostatic_bulk_modulus_GPa": 112}, "ground_state": {"method": "r²SCAN", "program": "dft", "energy_above_hull_meV_per_atom": 37, "magnetic_order": "ferrimagnetic"}, "notes_on_the_results": {"notes": ["With 2% less and more volume (steps of 0.02 in ln V), and the shape and atoms relaxed, in the same magnetic order, the pressure changes by +2.33 and −2.15 GPa, which is a bulk modulus of 112 GPa.", "The integral of the spin density's size, which is 1.87 μB per atom, changes by −2.50% when squeezed and by +2.35% when stretched, so d ln m/d ln V is 1.21. The net moment changes by −0.084 and +0.080 μB per formula unit."]}, "run_times": {"this_property": ["r²SCAN relaxation in a fixed cell, 3 runs (4 atoms, 16×16×16 k-mesh, spin-polarised, 1 step): 11 to 25 s each on 16 vCPUs (AMD EPYC), summing to 48 s."]}}